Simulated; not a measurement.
{"formula": "CaSn(BO3)2", "space_group": "R-3", "property": "point defect", "of": {"defect": "O vacancy"}, "method": {"name": "r²SCAN supercell at one k-point, searched from several starting structures in PBEsol, corrected for its size, and set against HSE06's band edges", "program": "VASP 6.6.1, with our DFT code for the band edges and the permittivity, and pydefect 0.10.1 for the correction", "known_error": "Seven anion vacancies' levels were 0.6 eV from measured ones on average; formation energies were 0.5 eV off for Schottky and Frenkel pairs, nearly all in halides, and a like calculation of neutral oxygen vacancies was 0.8 eV off."}, "notes": ["Charges from +2 to 0 were calculated, in a supercell of 80 atoms whose images lie 9.7 Å apart. There, at one mean-value k-point, away from Γ, VASP relaxed six defect structures with PBEsol, and then, with r²SCAN, the best at each charge that the defect held. A relaxation stops, often at its first step in the second functional, once it is predicted to gain under 4 meV more in the first or 8 meV in the second, and that gain is counted. One that runs out of steps may have up to 50 meV left. The size correction (after Kumagai and Oba) uses a static permittivity of 7.6 to 9.0 by axis.", "The remaining notes are on the crystal's structure and ground state.", "The gap in r²SCAN is typically 20 to 30% too narrow, by our tests."], "caution": "Some of these results are doubtful; see the notes after them.", "values": {"host_band_gap_eV": 5.88, "stable_charges": [2, 0], "further_charges_may_be_stable": true, "transition_levels": [{"charges": "+2/0", "above_valence_band_eV": 3.1, "below_conduction_band_eV": 2.78}], "formation_energy_with_fermi_level_at_valence_band_top_eV": {"+2": -3.56, "+1": -0.34, "0": 2.64}, "formation_energy_with_fermi_level_in_mid_gap_eV": 2.32, "growth_for_these_energies": {"favours_the_defect": "most", "chemical_potentials_from_elements_at_0_K_eV": {"O": -2.89}, "in_equilibrium_with": ["elemental Sn", "solid CaB₂O₄ from the Materials Project"]}, "opposite_growth": {"chemical_potentials_from_elements_at_0_K_eV": {"O": -1.1}, "in_equilibrium_with": ["O₂ gas at 1000 K and 1 bar"], "adds_to_formation_energy_eV": 1.79}, "capture_of_a_carrier": {"charge_before": 0, "captures": "hole", "zero_phonon_line_eV": 2.97, "relaxation_energy_eV": 2.01, "mean_phonon_energy_meV": 58, "huang_rhys_factor": 34.5, "classical_barrier_to_nonradiative_capture_eV": 0.12, "emission_peak_if_radiative_eV": 0.97, "emission_width_at_300_K_eV": 0.89}}, "structure": {"cell": {"a": 4.868, "c": 16.104}, "sites": [["Ca", "3a", 0, 0, 0], ["Sn", "3b", 0, 0, 0.5], ["B", "6c", 0, 0, 0.2396], ["O", "18f", 0.0292, 0.7331, 0.2419]], "relaxed_in": "r²SCAN", "starting_structure": "a measured one from the Crystallography Open Database"}, "ground_state": {"method": "r²SCAN", "program": "our DFT code", "energy_above_hull_meV_per_atom": 0, "magnetic_order": "none"}, "notes_on_the_results": {"notes": ["Aligned by the mean electrostatic potential, HSE06's valence-band top lies 0.85 eV below r²SCAN's, and its conduction-band bottom 0.27 eV above r²SCAN's, whose gap is 4.75 eV with the supercell's settings. These values leave out spin–orbit coupling, which hardly changes the ground state's gap. Unless it is said below, a deep level stays put while those edges move, so its depth changes by that edge's shift.", "The level (+2/0) takes more than one electron at once (negative U), and there the charge +1 lies 0.13 eV higher.", "At a charge of +2, one B atom nearby moves 1.1 Å away from the site, and then has 3 O at 1.34 to 1.48 Å. At a charge of 0, its nearest B (at first 1.38 Å away) moves about 0.15 Å inwards.", "At a charge of 0 the defect can capture a hole from the valence-band top, which frees 2.97 eV. The atoms then move, by 6.6 amu^½ Å in mass-weighted distance, and give 2.01 eV to phonons, so the emission peaks at 0.97 eV. Of that relaxation, 0.45 eV is the correction for the cell's size, mostly for the ions' polarisation beyond it. The motion and its forces are only those within the cell. By the forces that set off that motion, the phonons' mean energy is 58 meV, and so the Huang–Rhys factor is 35. That makes the band 0.80 eV wide at half its height in the cold, and 0.89 eV at 300 K. The two states' parabolas cross 0.12 eV up, which is the classical barrier to capture without light. Any error in HSE06's gap passes into these energies. This capture is at the level (+1/0), 2.97 eV above the valence-band top and 2.91 eV below the conduction-band bottom. That isn't among the levels above, since the state at a charge of +1 misses being stable by 0.13 eV where it comes nearest. In that state, with one unpaired electron and 46% of the atoms' spin on one Sn, one B atom nearby moves 1.1 Å away from the site, and then has 3 O at 1.34 to 1.49 Å. Stiff modes rule the phonons' mean energy, so the Huang–Rhys factor is a lower bound. The hole is taken from its band's edge, though by this method it first traps itself in this crystal, by 0.75 eV, which would lower the zero-phonon line by as much. In our tests in GaN, this method's emission peaks were 0.15 to 0.9 eV too low.", "No run was made at a negative charge, since the search stops where PBEsol shows no level of the defect's own for more electrons, so such a state isn't ruled out.", "O₂ is taken as no richer than at 1000 K and 1 bar, and all else is at 0 K. With the Fermi level less than 1.78 eV above the valence-band top its energy is below zero, so it would form until it had pushed the Fermi level back.", "Only the nearest neighbours are listed, so longer bonds may be left out. HSE06 often makes so wide a gap too narrow, by a few tenths of an eV or, in the widest, by over 2 eV, so levels may lie further from one edge or both than is given, and one just inside the true gap may be missed. The edges' error also passes into the formation energies of charged states, and of those with a shallow or localised carrier."]}, "run_times": {"this_property": ["Our DFT code, r²SCAN single point (10 atoms, 98 k-points): 6 s on 4 vCPUs (AMD EPYC).", "Our DFT code, HSE06 single point (10 atoms, 4×4×4 k-mesh): 11 s on 16 vCPUs (AMD EPYC).", "Our DFT code, r²SCAN single point with band energies (10 atoms, 196 k-points, bands at 4 k-points): 8 s on 4 vCPUs (AMD EPYC).", "Our DFT code, r²SCAN DFPT Γ-point phonons, permittivity and Born charges with their ground state (10 atoms, 98 k-points, further k-points of its own for the field's response): 12 s on 16 vCPUs (AMD EPYC).", "pydefect, finite-size charge corrections, 8 runs: 2 to 4 s each on 4 vCPUs, summing to 21 s.", "Its runs, timed or not, include those on the perfect crystal, and any on an element, but not those behind its hull of competing phases."]}}